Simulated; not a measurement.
{"formula": "Fe3Ga", "space_group": "Fm-3m", "property": "the elastic constants, and the bulk, shear and Young's moduli, in a hybrid", "method": {"name": "small strains in a hybrid, starting from the crystal as relaxed in PBE0", "program": "dft", "run_in": "PBE0", "in_general": "The crystal is strained slightly along each independent direction, in the hybrid that relaxed it and its own magnetic order. Each cell's atoms are relaxed on a coarse k-mesh, and r²SCAN's change of stress on a fine one corrects for that, except in a magnetic or correlated insulator, or where a strain nearly closes r²SCAN's gap. The moduli are Hill's means at 0 K. The DFT code relaxes the crystal and each strained cell's atoms, and gives the stresses. Our own scripts combine them and fit the constants.", "caveats": ["Those differ slightly, which adds to the error of any difference between the runs, and can by itself fail a check.", "Fe–Ga crystals of this composition are usually body-centred cubic, and only partly ordered. This is their fully ordered form, in Fm-3m, with the same cubic axes."]}, "caution": "Some of these results are doubtful; see the notes after them.", "structure": {"cell": {"a": 5.911}, "sites": [["Fe", "4a", 0, 0, 0], ["Fe", "8c", 0.25, 0.25, 0.25], ["Ga", "4b", 0.5, 0.5, 0.5]], "relaxed_in": "PBE0", "starting_structure": "a calculated one from the Materials Project"}, "values": {"bulk_modulus_in_GPa": null, "shear_modulus_in_GPa": null, "Young's_modulus_in_GPa": null}, "notes_on_the_results": {"notes": ["There are no reliable elastic constants in PBE0. A strained cell lies 3.5 meV per atom lower than it would if its stress were linear in the strain, so the stresses give no reliable elastic constants. That can happen where a strain lets an open shell's orbitals or spins settle into another state, or where the crystal is near an instability.", "A linear fit to the stresses all the same gives, in GPa, C₁₁ = 25.5, C₁₂ = 162, C₄₄ = 22.5 (atoms relaxed under strains of about 2%). By those the crystal would be mechanically unstable. These numbers may be far off, and don't count as results."]}, "run_times": {"this_calculation": ["r²SCAN relaxation in a fixed cell for the elastic constants, 3 runs (4 atoms, 18×18×18 k-mesh, spin-polarised): from 9 s (1 step) to 1.9 min (3 steps) on 16 vCPUs (AMD EPYC), summing to 3.1 min.", "PBE0 relaxation in a fixed cell for the elastic constants, 3 runs (4 atoms, 432 k-points, spin-polarised): from 27 s (1 step) to 8.7 min (5 steps) on 16 vCPUs (AMD EPYC), summing to 12 min.", "r²SCAN single point for the elastic constants, 5 runs (4 atoms, spin-polarised): from 6 s (432 k-points) to 12 s (9×9×9 k-mesh) on 4 vCPUs (Intel Xeon), summing to 49 s.", "r²SCAN single point for the elastic constants (4 atoms, 18×18×18 k-mesh, spin-polarised): 43 s on 4 vCPUs (Intel Xeon).", "r²SCAN single point for the elastic constants, 2 runs (4 atoms, 18×18×18 k-mesh, spin-polarised): 38 to 39 s each on 16 vCPUs (AMD EPYC).", "PBE0 single point for the elastic constants, 2 runs (4 atoms, 9×9×9 k-mesh, spin-polarised): 7.7 to 8.1 min each on 16 vCPUs (AMD EPYC).", "Together these used 8.7 vCPU-hours."]}}